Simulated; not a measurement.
{"formula": "GeS", "space_group": "Pnma", "property": "the gap in a hybrid made for molecules, with unscreened exchange at long range", "method": {"name": "a long-range corrected hybrid, starting from the crystal as relaxed in r²SCAN+rVV10", "program": "dft", "settings": {"hybrid": "LC-wPBE"}, "run_in": "LC-ωPBE", "as_run": ["The DFT code calculated the crystal as relaxed in r²SCAN+rVV10, with no atom moved, in LC-ωPBE, which has no exact exchange at short range and 100% at long range, on PBE."], "in_general": "CAM-B3LYP (Yanai et al., 2004) and LC-ωPBE (Vydrov and Scuseria, 2006) lack a crystal's screening. Spin–orbit coupling and zero-point motion are left out. Allowing for those, in our tests CAM-B3LYP's gaps were 1 to 3 eV too wide in semiconductors and main-group oxides, and LC-ωPBE's 4 to 5, reaching 5 and 7 with partly filled d shells. CAM-B3LYP was within about 1 eV in alkali halides and alkaline-earth fluorides. The DFT code gives the levels and the moments. Our own scripts find the band edges, taking levels between the k-mesh's points from a like hybrid of shorter range."}, "notes": ["The DFT code calculated the crystal as relaxed in r²SCAN+rVV10, with no atom moved, in LC-ωPBE, which has no exact exchange at short range and 100% at long range, on PBE."], "structure": {"cell": {"a": 10.574, "b": 3.604, "c": 4.424}, "sites": [["Ge", "4c", 0.1244, 0.25, 0.1302], ["S", "4c", 0.3476, 0.25, 0.9902]], "relaxed_in": "r²SCAN+rVV10", "starting_structure": "a measured one from the Crystallography Open Database"}, "values": {"band_gap_by_LC-ωPBE_in_eV": 5.97}, "notes_on_the_results": {"notes": ["Band gap (LC-ωPBE): 5.97 eV, direct, at Γ. r²SCAN+rVV10's own gap is 1.29 eV, and direct."]}, "run_times": {"this_calculation": ["LC-ωPBE single point (8 atoms, 96 k-points): 2.4 min on 16 vCPUs (Intel Xeon).", "The DFT code, double-range-separated hybrid single point with band energies (8 atoms, 96 k-points, bands at 5 k-points): 1.8 min on 16 vCPUs (Intel Xeon).", "Together these used 67 vCPU-minutes."]}}